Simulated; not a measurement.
{"step": "CH4* → CH3* + H*", "covered_by": "CH3*, 8 in the cell, or 7.2 a nm²", "face": "Mo(321)", "about": "Part of a network of reactions for the thermal atomic layer deposition of Mo on itself. The slab was cut from the crystal at rev-vdW-DF2's lattice (a = 3.149 Å), and is 8.2 Å thick, with its lowest 45% of atoms held. It has narrow (110) terraces, between close-packed steps. In rev-vdW-DF2's tests of this slab with Cl, CO and an adatom, a finer k-mesh than the energies' moved an energy of adsorption by up to 0.02 eV (0.9%), a wider cell (where the site was the same) by 0.010 eV (0.5%), and more held layers by 0.007 eV (0.4%), where the percentages are of those energies' mean size.", "method": "Plane-wave PAW DFT in our DFT code. rev-vdW-DF2 made the structures and vibrations, from starts that learned potentials proposed, and r²SCAN+rVV10, optB88-vdW and RPBE are single points on those structures. optB88-vdW is close kin to rev-vdW-DF2, so their agreement shows little. RPBE has no dispersion, so it binds large fragments too weakly, to the slab and to each other. A star marks what is adsorbed. Energies are electronic, with no zero-point energy unless they say so. PET-MAD ran with D3 dispersion. The slab is Mo66, with its lowest 30 atoms held, in a cell of 1.11 nm² by 25 Å, with a dipole correction. Its k-mesh is 2×2 shifted for structures and 3×3 for energies, which are extrapolated from a Gaussian smearing of 0.2 eV. Each energy had a search for lower electronic states. rev-vdW-DF2's also tested for a magnet, and the other methods have spin only where it found one. In a bond or a structure the slab's atoms are marked (s) and the layer's (l), and z is from the slab's highest atom under the layer alone. Atoms count as bonded within 1.22 times the sum of their covalent radii plus 0.1 Å, and hollows of different stacking aren't told apart. Wavenumbers are with the slab held still, so by the reduced mass the stretch of a bond to one of its atoms is too low, by up to about half where that atom is much the lighter. The layer is held still too, so the stretch of a heavy atom's bond to one of its light atoms can be several times too low. The layer's copies are spectators, and whatever the equation names is added to them. Every structure has that same count, which stay whole on the slab but are arranged anew, and its energy is taken against the layer alone, as its own search arranged it, which needn't be the lowest way. What is added can squeeze the spectators into the rest of a small cell, which can cost more than on a wide face at this coverage. Only a metal atom that is added, bare or in a complex, may bond to spectators, and not if one of its ligands is their like. Any other bond to one counts as another species, and so as another step. Whether such a layer would form, or last at a process's temperature, isn't tested here. Each reactant and product is at its lowest found, in a cell of its own with the whole layer.", "the_layer_alone_in_rev-vdW-DF2": {"copies_by_their_bonds": {"C to 2 Mo": 6, "C to 3 Mo": 2}}, "search": "The learned potential PET-MAD began 18 scans and 40 guesses with the bonds half made, tried tops in 112 further arrangements of the spectators, and refined the lowest. DFT tried 3 of its lowest paths, and a lower one may exist. Moves between sites, of the spectators too, are taken to be faster than the step.", "known_errors": ["Against 15 barriers of small molecules on Ru, Rh, Ir and NiAl, derived from measurements (three are those of functionals that match molecular beams, one of them RPBE), the mean absolute error was 0.41 eV (46% of the mean size) in rev-vdW-DF2, 0.50 (55%) in r²SCAN+rVV10, 0.35 (39%) in optB88-vdW and 0.16 (18%) in RPBE. On average rev-vdW-DF2 put the 7 from the gas 0.56 eV (77%) too low, the 5 splittings on the surface 0.29 eV (31%) too low and the 3 recombinations 0.28 eV (22%) too high. In rev-vdW-DF2, 29 differences between them of over 0.2 eV (0.87 on average) were 58% off, and 86% had the right sign. So rev-vdW-DF2 missed our pass mark (0.2 eV and 25%, with differences under 50% off and 85% right in sign). RPBE met it. Trends between faces are barely tested. No measured case had a halogen, a precursor or a large ligand, or was on Mo or a silicide.", "That check is of clean faces. Among spectators only two values were checked, water's binding among O on Ru and CO's barrier to burning among O on Rh (with 0.44 of a layer, against the measured 0.5), and the mean absolute error was 0.18 eV (20% of the mean size) in rev-vdW-DF2, 0.33 (37%) in r²SCAN+rVV10, 0.18 (21%) in optB88-vdW and 0.27 (30%) in RPBE. These are too few for a pass.", "A lower arrangement may exist. A fragment that is no step's reactant has seldom had such a start.", "Of 161 random states and tops on covered faces, a search twice as long from another seed found one lower by over 0.1 eV for 29 (18%), by 1.12 eV at most, and only a higher one for 25. It found one for 1 of the 2 that had none.", "In 14 random cases with no spin in the narrower cells, VASP's r²SCAN+rVV10 gave the saddles' heights over their two ends within 0.008 eV of this program's on average (1.0% of their mean size), and 0.04 eV at worst."], "outcome": "The top is a saddle that was converged on DFT's forces, with a negative curvature along its mode. DFT relaxations from its two sides gave the structures before and after it. Those could stop at 0.05 eV/Å, so either may be a shelf and no true minimum.", "top_above_the_reactants_eV": {"covered": {"rev-vdW-DF2": 0.99, "r²SCAN+rVV10": 0.95, "optB88-vdW": 1.16, "RPBE": 1.57, "range": "0.62 eV, 53% of their mean size (0.21 eV without RPBE)"}, "clean": {"rev-vdW-DF2": 0.53, "r²SCAN+rVV10": 0.49, "optB88-vdW": 0.62, "RPBE": 0.67}}, "top_above_the_free_molecule_eV": {"covered": {"rev-vdW-DF2": 0.79, "r²SCAN+rVV10": 0.73, "optB88-vdW": 0.89, "RPBE": 1.67, "range": "0.94 eV, 92% of their mean size (0.16 eV without RPBE)", "signs": "agree"}, "clean": {"rev-vdW-DF2": 0.3, "r²SCAN+rVV10": 0.16, "optB88-vdW": 0.37, "RPBE": 0.78}}, "top_above_the_products_eV": {"covered": {"rev-vdW-DF2": 1.41, "r²SCAN+rVV10": 1.52, "optB88-vdW": 1.42, "RPBE": 1.35, "range": "0.17 eV, 12% of their mean size (0.11 eV without RPBE)"}, "clean": {"rev-vdW-DF2": 1.42, "r²SCAN+rVV10": 1.53, "optB88-vdW": 1.47, "RPBE": 1.44}}, "reaction_energy_eV": {"covered": {"rev-vdW-DF2": -0.42, "r²SCAN+rVV10": -0.57, "optB88-vdW": -0.27, "RPBE": 0.22, "range": "0.79 eV, 214% of their mean size (0.30 eV without RPBE)", "signs": "differ, but only by RPBE's"}, "clean": {"rev-vdW-DF2": -0.89, "r²SCAN+rVV10": -1.04, "optB88-vdW": -0.86, "RPBE": -0.77}}, "rise_of_the_top_from_the_clean_face_eV": {"rev-vdW-DF2": 0.5, "r²SCAN+rVV10": 0.58, "optB88-vdW": 0.52, "RPBE": 0.88, "range": "0.38 eV, 61% of their mean size (0.08 eV without RPBE)", "signs": "agree"}, "rates": {"about": "By transition-state theory, at kT/h over the highest in free energy of the top and the two sides, with no tunnelling, diffusion or count of equivalent paths. Where two fragments meet, a constant is per site, and is to be multiplied by both coverages. The adsorbate's atoms vibrate harmonically on a rigid slab, with imaginary modes and those under 50 cm⁻¹ raised to that, which understates the entropy of what is loosely bound. They leave out the layer's own vibrations and the entropy of its arrangements.", "°C": [200, 300, 400], "forward": {"rev-vdW-DF2_zero_point_change_to_the_top_eV": -0.11, "rev-vdW-DF2_prefactor_over_the_top_at_300_°C_per_s": "2.0e+10", "log10_rate_constant_per_s": {"rev-vdW-DF2": [1.0, 2.6, 3.7], "r²SCAN+rVV10": [1.4, 2.9, 4.0], "optB88-vdW": [-0.8, 1.1, 2.5], "RPBE": [-5.2, -2.5, -0.6], "range": [6.6, 5.4, 4.6], "range_without_RPBE": [2.2, 1.8, 1.5]}}, "backward": {"rev-vdW-DF2_zero_point_change_to_the_top_eV": -0.01, "rev-vdW-DF2_prefactor_over_the_top_at_300_°C_per_s": "1.6e+13", "log10_rate_constant_per_s": {"rev-vdW-DF2": [-1.8, 0.9, 2.7], "r²SCAN+rVV10": [-3.0, -0.1, 1.9], "optB88-vdW": [-2.0, 0.7, 2.6], "RPBE": [-1.2, 1.4, 3.2], "range": [1.8, 1.5, 1.3], "range_without_RPBE": [1.2, 1.0, 0.8]}}, "from_the_gas": {"about": "Of an ideal gas that is trapped at every collision, and then either leaves or takes this step, on 15 sites a nm². It assumes a free way to where the path begins, which may be a ready hole in the layer, so the real chance may be orders of magnitude lower.", "collisions_per_site_and_s_at_10_Pa": [20000.0, 18000.0, 17000.0], "log10_chance_per_collision_if_the_way_in_is_free": {"rev-vdW-DF2": [-10.1, -8.7, -7.7], "r²SCAN+rVV10": [-9.5, -8.2, -7.3], "optB88-vdW": [-11.2, -9.6, -8.5], "RPBE": [-19.5, -16.4, -14.2], "range": [10.0, 8.2, 6.9], "range_without_RPBE": [1.7, 1.4, 1.2]}}}, "in_rev-vdW-DF2": {"apart": {"CH4*": "it lies clear of the slab", "CH3*": "C to 2 Mo", "H*": "H to 3 Mo"}, "along_the_path": {"before": {"eV_against_the_top_on_the_structures_mesh": -0.82, "parting_C1–H2_Å": 1.1, "bonded": "it lies clear of the slab"}, "top": {"eV_against_the_top_on_the_structures_mesh": 0.0, "parting_C1–H2_Å": 1.43, "bonded": "C to 2 Mo; H to 2 Mo"}, "after": {"eV_against_the_top_on_the_structures_mesh": -0.59, "parting_C1–H2_Å": 2.14, "bonded": "C to 2 Mo; H to 3 Mo"}}, "at_the_top": {"bonds_to_the_slab_Å": {"C1–Mo(s)": [2.58, 2.63], "H2–Mo(s)": [1.97, 2.0]}, "own_bonds_Å": {"C1–H3": 1.1, "C1–H4": 1.1, "C1–H5": 1.1}, "bader_charge_e": -0.33, "bader_charges_e": {"C1": -0.3, "H2": -0.13, "H3": 0.04, "H4": 0.04, "H5": 0.03}, "work_function_eV": {"the_layer_alone": 3.82, "with_it": 3.59}, "wavenumbers_cm-1": "943i 166 184 224 331 553 717 1104 1173 1288 1389 1419 2951 3035 3043", "to_the_nearest_spectators_Å": ["H4–H(l) 2.22", "H3–H(l) 2.37", "C1–C(l) 3.12"], "structure_Å": "C1 0.00 0.00 1.86; H2 0.09 0.16 0.44; H3 -0.33 1.03 2.06; H4 1.08 -0.04 2.06; H5 -0.53 -0.69 2.54; Mo(s) -1.85 0.06 0.00; Mo(s) 0.23 -1.76 -0.02; H(l) 2.61 -0.95 0.74; H(l) 0.35 3.06 1.05; C(l) 0.88 -2.99 1.84"}}, "run_times": ["a search for a fragment's layers with the learned potential PET-MAD (138 atoms): 4,027 s on 16 vCPUs (AMD EPYC).", "anneals by molecular dynamics, and relaxations with a learned potential, and not DFT (98 atoms): 57 s on one shared H100.", "relaxations with a learned potential, and not DFT (98 atoms): 3 s on one shared H100.", "rev-vdW-DF2 relaxation of a slab in our DFT code, 5 runs (98 atoms): 85 to 131 s each on 16 vCPUs (AMD EPYC).", "rev-vdW-DF2 single point on a slab in our DFT code, with a search for lower electronic states, 3 runs (98 to 103 atoms): 35 to 423 s each on 16 vCPUs (AMD EPYC).", "a search for a fragment's poses with the learned potential PET-MAD (71 atoms): 115 s on 16 vCPUs (AMD EPYC).", "a search for a step's saddles with the learned potential PET-MAD, 2 runs (71 to 103 atoms): 311 to 1,435 s each on 16 vCPUs (AMD EPYC).", "a search for a fragment's poses among spectators with the learned potential PET-MAD (103 atoms): 554 s on 16 vCPUs (Intel Xeon).", "rev-vdW-DF2 search for a saddle and its ends in our DFT code, with the learned potential PET-MAD choosing the steps (103 atoms): 1,420 s on 16 vCPUs (Intel Xeon).", "r²SCAN+rVV10 single point on a slab in our DFT code, with a search for lower electronic states, 2 runs (98 to 103 atoms): 221 to 597 s each on 16 vCPUs (AMD EPYC, Intel Xeon).", "optB88-vdW single point on a slab in our DFT code, with a search for lower electronic states, 2 runs (98 to 103 atoms): 98 to 137 s each on 16 vCPUs (AMD EPYC, Intel Xeon).", "RPBE single point on a slab in our DFT code, with a search for lower electronic states, 2 runs (98 to 103 atoms): 50 to 78 s each on 16 vCPUs (AMD EPYC).", "rev-vdW-DF2 force constants of an adsorbate by finite differences in our DFT code (103 atoms): 418 s on 16 vCPUs (AMD EPYC)."]}